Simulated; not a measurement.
{"formula": "Er2V2O7", "space_group": "Fd-3m", "property": "phonon spectrum", "method": {"name": "harmonic phonons by finite displacements in r²SCAN+U", "program": "Our DFT code for the forces and phonopy 4.13 for the interpolation, with our own scripts for the force constants and sums", "known_error": "In our tests of r²SCAN, 11 of 136 crystals with a measured structure had an imaginary mode, and in 7 crystals whose lowest mode was at 20i to 73i cm⁻¹, VASP's lay within 9 cm⁻¹ of it."}, "notes": ["The force constants are from frozen waves at 3 distinct wavevectors, on a superlattice that is at least 14 Å across.", "The LO–TO splitting is from Born charges and ε∞ found by perturbation theory in our DFT code with PBEsol+U, on the crystal as relaxed in PBEsol+U, with a U of 2.4 eV on V, so the longitudinal modes and the highest frequency are less sure than the rest.", "The zone's boundary is listed only where a wave doubles the cell.", "The dispersion's lines are in the reciprocal axes of the conventional cell, and run from Γ up to the wave that doubles the primitive cell. A point with * is interpolated, which is least sure for the lowest branches, and can make a real mode imaginary. At ζ = 0 the longitudinal modes have their shift for that direction.", "A negative frequency is an imaginary one.", "Our tests of these vibrations against measurement had no crystal with a partly filled 4f shell in the core.", "The remaining notes are on the crystal's structure and ground state.", "Er is calculated as trivalent, with its 4f electrons held in the core, so their moment and levels are left out. Its PAW file is pslibrary's, regenerated with an added f projector that was set by agreement with VASP.", "r²SCAN+U can choose the wrong magnetic order, or give one to a crystal that really has none.", "A U can give moments to a compound with one d electron that really has none, as it does the metal SrVO₃, and VO₂, whose ions really pair."], "caution": "Some of these results are doubtful; see the notes after them.", "structure": {"origin_choice": 2, "cell": {"a": 9.935}, "sites": [["Er", "16c", 0, 0, 0], ["V", "16d", 0.5, 0.5, 0.5], ["O", "8a", 0.125, 0.125, 0.125], ["O", "48f", 0.4184, 0.125, 0.125]], "relaxed_in": "r²SCAN+U (U = 1 eV on V)", "starting_structure": "a calculated one from the Materials Project"}, "values": {"has_imaginary_modes": true, "most_imaginary_frequency_cm-1": -69, "most_imaginary_at": "X", "highest_frequency_cm-1": 780, "optical_frequencies_at_gamma_cm-1": [43, 43, 43, 78, 78, 78, 81, 81, 114, 114, 114, 123, 123, 123, 158, 158, 158, 219, 219, 219, 229, 229, 252, 294, 294, 294, 308, 308, 308, 319, 319, 319, 334, 334, 357, 362, 362, 362, 397, 397, 397, 439, 457, 457, 457, 460, 460, 460, 490, 490, 527, 552, 552, 552, 603, 603, 603, 606, 606, 606, 759, 759, 759], "frequencies_at_zone_boundary_cm-1": {"X": [-69, -69, 66, 66, 73, 73, 77, 77, 87, 87, 94, 94, 134, 134, 164, 164, 172, 172, 181, 181, 182, 182, 236, 236, 239, 239, 254, 254, 263, 263, 295, 295, 304, 304, 337, 337, 354, 354, 388, 388, 393, 393, 430, 430, 439, 439, 440, 440, 484, 484, 494, 494, 494, 494, 510, 510, 595, 595, 607, 607, 609, 609, 721, 721, 777, 777], "L": [42, 60, 60, 68, 68, 75, 75, 86, 92, 92, 113, 124, 124, 166, 175, 175, 181, 181, 214, 219, 219, 229, 229, 229, 230, 255, 267, 267, 277, 277, 280, 296, 297, 312, 312, 334, 334, 345, 345, 370, 407, 410, 410, 421, 426, 437, 437, 473, 476, 476, 477, 477, 497, 530, 530, 574, 574, 583, 604, 606, 613, 613, 673, 766, 766, 774]}, "dispersion_cm-1": {"(ζ, 0, 0)": {"ζ = 0": [0, 0, 0, 43, 43, 43, 78, 78, 81, 81, 91, 114, 114, 114, 123, 123, 145, 158, 158, 219, 219, 219, 229, 229, 252, 260, 294, 294, 294, 308, 308, 319, 319, 319, 324, 334, 334, 357, 362, 362, 397, 397, 397, 439, 457, 457, 457, 459, 460, 460, 490, 490, 527, 538, 552, 552, 603, 603, 603, 606, 606, 606, 672, 759, 759, 759], "ζ = 1/2*": [36, 36, 50, 50, 51, 77, 83, 88, 91, 91, 120, 120, 135, 135, 146, 146, 164, 164, 168, 200, 200, 207, 229, 236, 239, 239, 242, 268, 286, 286, 296, 306, 319, 319, 331, 346, 346, 352, 355, 362, 396, 413, 413, 429, 443, 449, 449, 450, 473, 473, 477, 488, 505, 536, 536, 565, 576, 597, 597, 609, 609, 612, 692, 747, 769, 769], "ζ = 1": [-69, -69, 66, 66, 73, 73, 77, 77, 87, 87, 94, 94, 134, 134, 164, 164, 172, 172, 181, 181, 182, 182, 236, 236, 239, 239, 254, 254, 263, 263, 295, 295, 304, 304, 337, 337, 354, 354, 388, 388, 393, 393, 430, 430, 439, 439, 440, 440, 484, 484, 494, 494, 494, 494, 510, 510, 595, 595, 607, 607, 609, 609, 721, 721, 777, 777]}, "(ζ, ζ, 0)": {"ζ = 0": [0, 0, 0, 43, 43, 43, 78, 78, 81, 81, 91, 114, 114, 114, 123, 123, 145, 158, 158, 219, 219, 219, 229, 229, 252, 260, 294, 294, 294, 308, 308, 319, 319, 319, 324, 334, 334, 357, 362, 362, 397, 397, 397, 439, 457, 457, 457, 459, 460, 460, 490, 490, 527, 538, 552, 552, 603, 603, 603, 606, 606, 606, 672, 759, 759, 759], "ζ = 1/2*": [43, 54, 56, 60, 64, 74, 82, 85, 94, 109, 124, 134, 143, 144, 148, 162, 163, 169, 194, 198, 213, 225, 225, 225, 234, 251, 257, 269, 270, 274, 293, 294, 301, 326, 333, 335, 343, 352, 353, 369, 389, 413, 417, 425, 432, 434, 442, 457, 474, 475, 481, 490, 496, 531, 536, 548, 578, 590, 593, 609, 610, 612, 693, 753, 767, 778], "ζ = 1": [-69, -69, 66, 66, 73, 73, 77, 77, 87, 87, 94, 94, 134, 134, 164, 164, 172, 172, 181, 181, 182, 182, 236, 236, 239, 239, 254, 254, 263, 263, 295, 295, 304, 304, 337, 337, 354, 354, 388, 388, 393, 393, 430, 430, 439, 439, 440, 440, 484, 484, 494, 494, 494, 494, 510, 510, 595, 595, 607, 607, 609, 609, 721, 721, 777, 777]}, "(ζ, ζ, ζ)": {"ζ = 0": [0, 0, 0, 43, 43, 43, 78, 78, 81, 81, 91, 114, 114, 114, 123, 123, 145, 158, 158, 219, 219, 219, 229, 229, 252, 260, 294, 294, 294, 308, 308, 319, 319, 319, 324, 334, 334, 357, 362, 362, 397, 397, 397, 439, 457, 457, 457, 459, 460, 460, 490, 490, 527, 538, 552, 552, 603, 603, 603, 606, 606, 606, 672, 759, 759, 759], "ζ = 1/4*": [43, 45, 45, 53, 53, 71, 80, 80, 89, 89, 114, 130, 130, 133, 138, 138, 169, 169, 172, 213, 213, 221, 234, 234, 236, 267, 268, 268, 278, 298, 298, 308, 326, 326, 326, 339, 339, 344, 344, 358, 402, 412, 412, 428, 442, 442, 443, 467, 469, 469, 483, 483, 506, 543, 543, 565, 587, 587, 605, 607, 609, 609, 674, 763, 763, 766], "ζ = 1/2": [42, 60, 60, 68, 68, 75, 75, 86, 92, 92, 113, 124, 124, 166, 175, 175, 181, 181, 214, 219, 219, 229, 229, 229, 230, 255, 267, 267, 277, 277, 280, 296, 297, 312, 312, 334, 334, 345, 345, 370, 407, 410, 410, 421, 426, 437, 437, 473, 476, 476, 477, 477, 497, 530, 530, 574, 574, 583, 604, 606, 613, 613, 673, 766, 766, 774]}}, "density_of_states": {"bin_width_cm-1": 40, "percent_of_modes": [1, 9, 7, 7, 7, 7, 7, 7, 8, 3, 7, 6, 5, 3, 4, 5, 0, 1, 1, 3], "percent_imaginary": 0.2}, "mean_frequency_cm-1": null, "zero_point_energy_meV_per_atom": null, "vibrational_entropy_J_per_K_mol_atoms": null, "isochoric_heat_capacity_J_per_K_mol_atoms": null}, "ground_state": {"method": "r²SCAN+U", "program": "our DFT code", "energy_above_hull_meV_per_atom": 37, "magnetic_order_without_4f_moments": "ferromagnetic"}, "notes_on_the_results": {"notes": ["There are imaginary modes at 1 of the 3 wavevectors that were calculated. The lowest calculated mode is 69i cm⁻¹ at X. It has 58% of its kinetic energy on O, 30% on Er and 12% on V. O moves furthest. So the crystal would distort at 0 K, unless zero-point motion prevents it. Heat can make such a structure stable, which harmonic phonons can't show.", "The optical frequencies at Γ are without the shift of the longitudinal modes, which takes none above the highest.", "The sums over the modes don't count as values, since they need every mode to be real. With every imaginary mode, which is 0.2% of all, taken as a real one of the same size, the sums over the zone give a mean frequency of 334 cm⁻¹, a zero-point energy of 62.0 meV per atom, and at 298 K an entropy of 22.0 and a heat capacity of 19.6 J/(K·mol of atoms). The lowest gap in the spectrum runs from 615 to 672 cm⁻¹.", "The forces are those of its calculated ferromagnetic order at 0 K.", "The remaining notes are on the crystal's structure and ground state.", "Learned potentials relaxed some other structures of this formula and put them higher, and DFT didn't calculate them, so one may still be lower."]}, "run_times": {"this_property": ["Our DFT code, r²SCAN+U single point (22 atoms, 6×6×6 k-mesh, spin-polarised): 25 s on 4 vCPUs (AMD EPYC).", "Our DFT code, r²SCAN+U single point, 19 runs (spin-polarised): from 86 s (22 atoms, 6×6×6 k-mesh) to 4.2 min (44 atoms, 108 k-points) on 16 vCPUs, summing to 52 min.", "Our DFT code, PBEsol+U single point, 5 runs (22 atoms, spin-polarised): from 7 s (3×3×3 k-mesh, light settings) to 26 s (6×6×6 k-mesh) on 4 vCPUs (AMD EPYC), summing to 71 s.", "Our DFT code, PBEsol+U search for the lowest filling of the orbitals, 2 runs (22 atoms, 2×2×2 k-mesh, spin-polarised, light settings): 5 to 51 s each on 4 vCPUs (AMD EPYC).", "Our DFT code, PBEsol+U relaxation (22 atoms, 4×4×4 k-mesh, spin-polarised, 5 steps): 52 s on 4 vCPUs (AMD EPYC).", "Our DFT code, PBEsol+U single point with band energies (22 atoms, 6×6×6 k-mesh, bands at 30 k-points, spin-polarised): 15 s on 16 vCPUs (AMD EPYC).", "Our DFT code, PBEsol+U single point with band energies (22 atoms, 6×6×6 k-mesh, bands at 12 k-points, spin-polarised): 33 s on 4 vCPUs (AMD EPYC).", "Our DFT code, PBEsol+U DFPT permittivity and Born charges with their ground state (22 atoms, 5×5×5 k-mesh, 6×6×6 k-mesh for the field's response in a reduced basis, spin-polarised): 2.0 min on 16 vCPUs (AMD EPYC).", "phonopy, phonon spectrum and thermal properties from given force constants (22 atoms): 4 s on 4 vCPUs (AMD EPYC).", "phonopy, phonon density of states from given force constants (22 atoms): 4 s on 4 vCPUs (AMD EPYC).", "phonopy, phonon dispersion from given force constants (22 atoms): 2 s on 4 vCPUs (AMD EPYC).", "Together these used 15 vCPU-hours."]}}